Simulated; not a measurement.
{"formula": "Sr2PdCuN", "space_group": "P4/mmm", "property": "plasma frequency and Fermi velocity", "method": {"name": "r²SCAN", "program": "The DFT code and BoltzTraP2 26.3.1", "known_error": "In our tests on 28 metals, its plasma frequencies missed the measured ones by 13% in the median and were mostly too high, most of all in the magnets Fe and FeSn, at 1.7 and 2.6 times the measured."}, "notes": ["BoltzTraP2 interpolated the bands from 8892 irreducible k-points. The sums over the Fermi surface are at 300 K, without spin–orbit coupling. The plasma frequency is Drude's, unscreened. All electrons are taken to have one mean free path λ, which isn't calculated. Correlations that make electrons heavier are left out."], "caution": "Some of these results are doubtful; see the notes after them.", "values": {"plasma_frequency_eV": 1.32, "rms_fermi_velocity_1e5_m_per_s": 2.7, "resistivity_times_mean_free_path_1e-16_ohm_m2": 83.3, "lowest_plasma_frequency_eV": 1.03, "highest_plasma_frequency_eV": 1.75, "resistivity_times_mean_free_path_along_best_axis_1e-16_ohm_m2": 49.1, "resistivity_times_mean_free_path_along_worst_axis_1e-16_ohm_m2": 128}, "structure": {"cell": {"a": 5.293, "c": 3.7}, "sites": [["Sr", "2e", 0, 0.5, 0.5], ["Pd", "1a", 0, 0, 0], ["Cu", "1c", 0.5, 0.5, 0], ["N", "1d", 0.5, 0.5, 0.5]], "relaxed_in": "r²SCAN", "starting_structure": "a calculated one from the Alexandria database"}, "ground_state": {"method": "r²SCAN", "program": "dft", "energy_above_hull_meV_per_atom": 73, "magnetic_order": "none"}, "notes_on_the_results": {"notes": ["The plasma frequency is 1.03 eV in the ab plane and 1.75 along c, with a root mean square of 1.32. On their own k-mesh, these sums have 0.19 states per eV and atom at the Fermi level.", "The resistivity times λ is 128 × 10⁻¹⁶ Ω m² in the ab plane and 49.1 along c, with a harmonic mean of 83.3.", "In this method it has few carriers, whose number rests on a slight overlap of the bands, so these figures are only rough.", "The remaining notes are on the crystal's structure and ground state.", "The ground state's bands, in r²SCAN, touch or overlap only slightly, and that functional can close a real gap."]}, "run_times": {"this_property": ["r²SCAN single point with band energies, 7 runs (5 atoms, 432 k-points): from 12 s (bands at 80 k-points) to 21 s (bands at 320 k-points) on 4 vCPUs (AMD EPYC), summing to 2.0 min.", "r²SCAN single point with band energies, 8 runs (5 atoms, 432 k-points): from 8 s (bands at 476 k-points) to 20 s (bands at 2,223 k-points) on 16 vCPUs, summing to 1.9 min.", "BoltzTraP2, band interpolation and Boltzmann transport, 4 runs (5 atoms, 5 bands): from 5 s (80 irreducible k-points) to 14 s (1,254 irreducible k-points) on 4 vCPUs (AMD EPYC), summing to 33 s.", "BoltzTraP2, band interpolation and Boltzmann transport, 2 runs (5 atoms, 5 bands): 59 s (3,276 irreducible k-points) and 7.9 min (8,892 irreducible k-points) on 32 vCPUs (AMD EPYC).", "Together these used 5.4 vCPU-hours."]}}